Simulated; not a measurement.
{"formula": "NdCo2P2", "space_group": "I4/mmm", "property": "optical response and colour of a metal", "method": {"name": "r²SCAN", "program": "our DFT code", "known_error": "In our tests on 21 metals, its reflectance near 633 nm missed the measured one by 4 percentage points in the median, but by 19 to 28 in copper, TiN and AuAl₂, and in an earlier test by 38 in VN."}, "notes": ["The spectrum is that of independent particles, without local fields or spin–orbit coupling. The free electrons' damping isn't calculated, but taken as 0.1 eV. The transitions between bands are smeared by 0.1 eV, and their lifetimes, which would smooth peaks and dips, are left out.", "A reflectance is a flat surface's at normal incidence, and the colour is that of its mirror reflection in daylight. They and ε are means over polarisations. The film is free-standing and has that mean ε, and the sunlight is AM1.5G. The sphere is far smaller than the wavelength, and a value for a range is a mean over photon energy.", "These are the figures of the magnetic order that is given, and can change much with that order. The plasma energy and colour can be far off if the moments are false. The 4f electrons of Nd are held in the core, so every transition from or to them is missing.", "The lowest plasmon is taken as the first energy at which ε₁ rises through zero with an ε₂ under 2, or under 5 if that zero is sharp. The strongest peak of energy loss can lie far higher. Over 8 eV ε₁ often grazes zero, so the plasmon can be many eV wide, and another zero could have counted. Its energy hasn't been tested against measurement.", "The remaining notes are on the crystal's structure and ground state.", "Nd is calculated as trivalent, with its 4f electrons held in the core, so their moment and levels are left out. Its PAW file is pslibrary's, regenerated with an added f projector that was set by agreement with VASP.", "r²SCAN can give a metal moments that are too large, or that the real one lacks, and can choose the wrong order."], "caution": "The crystal's structure or ground state is in some doubt; see the notes after the results.", "structure": {"cell": {"a": 3.88, "c": 9.846}, "sites": [["Nd", "2a", 0, 0, 0], ["Co", "4d", 0, 0.5, 0.25], ["P", "4e", 0, 0, 0.361]], "relaxed_in": "r²SCAN", "starting_structure": "a calculated one from the Materials Project"}, "values": {"unscreened_plasma_energy_of_free_electrons_eV": 4.33, "least_unscreened_plasma_energy_over_polarisations_eV": 3.94, "polarisation_of_plasmon_and_onset": "along c", "lowest_plasmon_eV": 17.76, "interband_onset_eV": null, "reflectance_percent": {"450 nm": 38, "550 nm": 43, "633 nm": 47, "650 nm": 48}, "permittivity_at_633_nm": {"ε1": 2.3, "ε2": 12}, "interband_ε2": {"0.5 eV": 27, "0.75 eV": 31, "1 eV": 26, "1.25 eV": 22, "1.5 eV": 19, "2 eV": 12, "3 eV": 12, "5 eV": 9.9}, "colour_CIELAB": {"L*": 72, "a*": 2, "b*": 5, "C*": 6}, "sunlight_absorbed_by_an_opaque_piece_percent": 48, "daylight_through_a_10_nm_film_percent": 34, "width_of_hyperbolic_range_eV": 0.0, "absorption_of_a_small_sphere_in_water_um2_per_um3": {"400 to 700 nm": 17, "700 to 1350 nm": 6.3}, "mean_interband_ε2_from_800_to_2500_nm": 26}, "ground_state": {"method": "r²SCAN", "program": "our DFT code", "energy_above_hull_meV_per_atom": 0, "magnetic_order_without_4f_moments": "ferromagnetic", "kind_of_order_is_decided_in_this_method": false}, "notes_on_the_results": {"notes": ["The free electrons' plasma energy is 4.33 eV (3.9 across c and 5.0 along c). The plasmon is given for light polarised along c, where the crystal conducts best. That polarisation's ε₁ first rises through zero at 2.24 eV, but with an ε₂ of 6.9 that is too damped to count as a plasmon. The lowest zero that is sharp, or has little loss, is the plasmon at 17.76 eV.", "Up to 8 eV, the mean ε₂ of the transitions between bands has local peaks of 31 at 0.8 eV and 11 at 5.4 eV. For light polarised along c, the ε₂ of the transitions between bands is already over 1 at 0.3 eV, the lowest energy that is looked at, so no onset is given. A clear window, in which it stays under 1 just above the plasmon, is looked for only where the plasmon lies under 5 eV.", "At 633 nm, by axis, ε is 5.8 + 14i across c and −4.8 + 7.7i along c. Depending on the polarisation, it reflects 43% across c and 55% along c, a contrast of 12 points.", "The absorption of a small sphere of it in water has no strong, clear peak between 0.5 and 5 eV, but rises to 37 μm² per μm³ by 5 eV. The sphere's plasmon needs ε₁ near −3.5 and a small ε₂.", "From 0.68 eV to 2.24 eV, ε₁ is negative for one polarisation and positive for another, and that is the widest of several such stretches. But to count as hyperbolic it has to be larger in size than ε₂ in both, and no such range is 0.05 eV wide. Within that stretch it comes nearest at 2.00 eV, where ε is 6.4 + 15i across c and −3.8 + 7.4i along c.", "The remaining notes are on the crystal's structure and ground state.", "Learned potentials relaxed some other structures of this formula and put them higher, and DFT didn't calculate them, so one may still be lower.", "The magnetic order is undecided, since the lowest states are too close to rank with confidence."]}, "run_times": {"this_property": ["Our DFT code, r²SCAN single point with independent-particle optics (5 atoms, 1,200 k-points, 39 empty bands, spin-polarised): 21 min on 4 vCPUs (AMD EPYC)."]}}